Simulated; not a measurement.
{"material": "amorphous As₁₉S₇₃Te₈", "family": "infrared chalcogenide glasses", "design": {"base": "S", "second": "Te", "second_percent": 8, "third": "As", "third_percent": 19, "fourth": null, "fourth_percent": 0}, "nominal_atomic_percent": {"As": 19.0, "S": 73.0, "Te": 8.0}, "method": "One cell of this glass, which learned potentials quenched from the melt and DFT then relaxed. One cell's values scatter about the glass's. The melts were cooled under a load, which was chosen to bring six trial glasses near their measured densities. So fast a quench leaves more disorder than a real glass has, and the composition may really crystallise or unmix. VASP then calculated the cells in r²SCAN+rVV10 at one k-point, without spin. A cell counts as relaxed if no force is over 0.15 eV/Å. A learned potential proposes how the ions follow a strain or a field, and directions in which it slides are pinned. That can leave one cell's modulus a fifth too high. The moduli are Voigt's averages, an upper bound. Neighbours are counted within 0.4 Å of the sum of their covalent radii but not across four-membered rings, and their means are over the atoms. The mean bond length averages each kind of bond's median. The formation energy is from the elements' crystals and molecules, whose runs had their own cutoff and k-meshes, with no correction. The electrons' responses are plain r²SCAN's. The spectrum is of independent electrons on a finer mesh, with the empty bands raised by HSE06's shift. Tauc's line is fitted where α is 100,000 to 400,000 per cm. The index is at 1550 nm, from that spectrum alone. The index leaves out the defects' absorption, below the Tauc gap or under 0.25 eV in r²SCAN. A nearly gapless cell's index can be a fifth from the others'.", "check_against_measurements": {"summary": "Against measurements on chalcogenide films and glasses, this method's mean error, and its root-mean-square error in a change, were: density 3% low and 4% (32 cases, and 1 with no value); Young's modulus 14% low and 20% (32 cases); index 7% high and 11% (18 cases); dielectric constant κ 4% high and 24% (8 cases, and 2 with no value); Tauc gap 22% low and 29% (27 cases). Over amorphous materials of all sorts, they were 1% high and 2% for 50 bond lengths, and 1% high and 13% for 53 coordination numbers. Between like materials the Tauc gap did no better than predicting no change. There were too few cases to judge dielectric constant κ. No formation energy or thermal conductivity was compared.", "properties": {"density": {"bar": "met", "least_change_taken_as_resolved": "10%"}, "Young's modulus": {"bar": "missed, with an error in a change of 20%, against a bar of 13% and 44% for predicting no change", "least_change_taken_as_resolved": "22%"}, "refractive index": {"bar": "missed, with an error in a change of 11%, against a bar of 3.5% and 22% for predicting no change", "least_change_taken_as_resolved": "13%"}, "mean bond length": {"bar": "missed, with an error in a change of 2.7% among films, against a bar of 2% and 22% for predicting no change", "least_change_taken_as_resolved": "4%"}, "mean coordination number": {"bar": "missed, with an error in a change of 13% (15% among films), against a bar of 10% and 69% for predicting no change", "least_change_taken_as_resolved": "17%"}}, "failed": {"Tauc gap, between like materials": "an error in a change of 29%, against a bar of 9% and 24% for predicting no change"}}, "atoms_in_the_cell": {"As": 18, "S": 71, "Te": 8}, "density_g_per_cm3": 2.848, "youngs_modulus_gpa": 14.53, "mean_coordination": 2.247, "mean_bond_length_angstrom": 2.262, "formation_energy_ev_per_atom": 0.04, "static_dielectric_constant": 8.638, "refractive_index": 2.483, "tauc_gap_ev": 1.714, "bulk_modulus_gpa": 11.443, "shear_modulus_gpa": 5.639, "electronic_dielectric_constant": 6.075, "hse06_gap_between_levels_at_gamma_ev": 1.297, "failures": [], "structure_from_the_learned_potential": {"cubic_cell_side_angstrom": 13.708, "positions_angstrom": {"As": [[6.772, 5.804, 9.776], [10.134, 10.275, 9.038], [13.529, 7.95, 8.299], [13.361, 12.453, 3.596], [11.971, 3.307, 2.724], [6.213, 12.575, 12.918], [13.073, 12.466, 10.095], [6.098, 8.95, 11.362], [3.883, 3.483, 10.738], [9.145, 1.782, 2.713], [2.23, 12.142, 8.826], [5.752, 0.742, 10.168], [7.562, 11.398, 4.82], [9.166, 10.403, 12.48], [10.943, 10.356, 4.376], [0.052, 9.826, 1.287], [10.532, 7.471, 7.026], [9.626, 2.645, 6.147]], "S": [[9.38, 12.414, 13.273], [11.943, 12.134, 5.317], [9.798, 11.515, 2.731], [11.221, 1.357, 3.574], [5.366, 13.372, 6.274], [5.343, 9.102, 2.208], [6.114, 3.87, 10.817], [0.468, 2.261, 13.265], [2.149, 3.514, 1.995], [9.845, 0.173, 8.185], [12.975, 10.48, 11.322], [8.976, 4.775, 6.526], [11.836, 6.092, 0.141], [9.259, 8.22, 8.799], [5.575, 3.82, 0.481], [6.885, 12.135, 6.869], [8.321, 10.897, 10.343], [3.479, 5.257, 9.388], [4.029, 8.364, 12.34], [10.261, 7.352, 0.03], [1.32, 13.454, 4.829], [1.129, 8.336, 6.415], [8.756, 4.571, 12.838], [2.398, 11.888, 5.654], [0.228, 4.301, 10.73], [0.8, 5.151, 1.877], [1.456, 12.95, 10.8], [7.046, 9.734, 13.281], [8.502, 1.729, 7.903], [5.436, 0.998, 12.371], [5.028, 12.21, 10.07], [4.605, 8.548, 4.105], [1.046, 11.54, 0.128], [13.606, 0.822, 0.943], [9.93, 5.212, 11.295], [2.384, 2.834, 0.085], [1.844, 3.366, 5.105], [5.603, 12.663, 1.395], [1.873, 8.576, 1.053], [8.534, 8.036, 2.748], [9.905, 3.911, 2.097], [12.114, 6.165, 8.023], [13.117, 7.062, 12.418], [4.107, 9.561, 8.164], [11.544, 9.23, 10.507], [12.041, 9.185, 7.031], [2.606, 9.96, 9.508], [10.647, 1.946, 13.094], [6.256, 8.71, 5.324], [0.085, 11.817, 8.063], [7.202, 7.021, 11.628], [3.899, 1.728, 9.284], [9.209, 10.265, 5.855], [4.261, 12.165, 4.95], [8.879, 4.854, 9.587], [4.341, 11.666, 11.94], [6.14, 2.968, 2.236], [6.966, 6.893, 5.85], [0.837, 5.694, 12.109], [13.148, 12.826, 13.63], [4.053, 6.439, 12.862], [8.699, 2.529, 12.761], [3.786, 2.668, 5.239], [10.269, 8.444, 1.803], [12.008, 4.532, 4.721], [0.462, 10.36, 3.472], [7.988, 2.159, 4.642], [8.953, 12.967, 3.89], [11.242, 6.259, 4.088], [11.331, 1.544, 11.225], [1.781, 5.366, 5.411]], "Te": [[3.292, 7.55, 6.997], [1.233, 4.922, 8.57], [4.41, 1.522, 3.183], [9.697, 13.404, 10.633], [1.712, 6.934, 3.154], [3.87, 10.895, 1.511], [8.643, 5.847, 4.199], [5.276, 6.123, 1.266]]}}, "structure_relaxed_by_dft": {"cubic_cell_side_angstrom": 13.94, "positions_angstrom": {"As": [[6.762, 6.179, 10.037], [11.167, 10.309, 8.811], [0.155, 7.418, 8.707], [13.435, 12.562, 3.599], [12.473, 3.142, 3.022], [6.401, 12.899, 13.099], [13.227, 12.474, 10.712], [6.396, 9.335, 11.576], [3.737, 4.234, 11.093], [9.578, 1.761, 2.71], [1.951, 12.084, 9.022], [5.372, 1.143, 10.698], [7.691, 11.34, 4.666], [9.564, 10.845, 12.525], [11.065, 10.433, 4.466], [0.368, 10.117, 1.522], [10.756, 7.474, 7.32], [9.587, 2.417, 6.286]], "S": [[9.794, 12.964, 13.221], [12.12, 12.21, 5.394], [9.936, 11.552, 2.739], [11.482, 1.24, 3.813], [5.33, 13.305, 5.36], [5.799, 9.081, 2.05], [6.03, 4.192, 10.934], [0.242, 2.225, 13.543], [1.945, 3.692, 1.995], [9.014, 13.817, 8.352], [13.639, 10.353, 11.483], [9.243, 4.608, 6.595], [12.016, 6.064, 13.815], [9.705, 8.57, 9.056], [5.485, 3.932, 0.442], [6.613, 12.157, 6.497], [8.837, 11.442, 10.435], [3.605, 5.304, 9.07], [4.391, 8.782, 12.696], [10.628, 7.515, 0.015], [0.956, 0.112, 4.559], [1.163, 8.408, 6.809], [8.866, 4.773, 13.032], [2.006, 13.017, 5.977], [0.533, 4.465, 10.951], [0.576, 5.288, 1.944], [1.415, 13.145, 10.965], [7.492, 10.15, 13.406], [8.033, 1.583, 7.806], [5.537, 1.102, 12.935], [4.874, 12.783, 10.422], [5.085, 8.444, 3.892], [1.376, 11.811, 0.331], [13.577, 0.717, 0.863], [9.917, 5.38, 11.404], [2.136, 2.911, 0.101], [1.775, 3.429, 5.249], [6.062, 12.835, 1.43], [2.138, 8.725, 1.36], [9.103, 7.998, 2.913], [10.569, 3.791, 2.028], [12.333, 6.053, 8.178], [13.517, 7.157, 12.704], [4.127, 9.768, 8.64], [11.983, 9.363, 10.721], [12.25, 9.158, 7.101], [2.482, 9.978, 9.809], [10.738, 2.08, 12.857], [6.626, 8.548, 5.272], [13.645, 12.008, 8.507], [7.405, 7.343, 11.848], [3.301, 2.046, 10.565], [9.359, 10.423, 5.938], [3.614, 12.195, 4.966], [8.785, 5.103, 9.723], [4.457, 12.007, 12.272], [6.048, 3.025, 2.175], [7.298, 6.695, 5.736], [1.057, 5.865, 12.369], [13.59, 12.856, 13.806], [4.355, 6.827, 13.029], [8.789, 2.702, 13.048], [3.64, 2.522, 5.288], [10.827, 8.363, 1.917], [12.264, 4.358, 5.034], [0.774, 10.7, 3.695], [8.208, 2.231, 4.47], [9.003, 13.019, 3.799], [11.639, 6.132, 4.399], [10.89, 1.542, 10.905], [1.93, 5.363, 5.832]], "Te": [[3.479, 8.038, 6.935], [1.305, 4.959, 8.466], [4.25, 1.66, 3.118], [8.967, 13.872, 10.891], [1.498, 7.148, 3.133], [4.437, 11.1, 1.686], [9.114, 5.731, 4.221], [5.239, 6.219, 1.349]]}}, "run_times": ["melt and quench on a learned NEP in LAMMPS, and an anneal on PET-MAD-S 1.6, 6 runs (97 to 103 atoms): 1,105 to 1,746 s each on 4 vCPUs (AMD EPYC).", "r²SCAN+rVV10 relaxation in VASP, 6 runs (97 to 103 atoms): 566 to 2,208 s each on 16 vCPUs (AMD EPYC, Intel Xeon).", "r²SCAN response to a field in VASP, 4 runs (97 to 103 atoms): 1,356 to 2,264 s each on 16 vCPUs (AMD EPYC, Intel Xeon).", "r²SCAN+rVV10 force constants in VASP, 3 runs (97 to 103 atoms): 512 to 791 s each on 16 vCPUs (AMD EPYC, Intel Xeon).", "r²SCAN+rVV10 elastic constants in VASP, 6 runs (97 to 103 atoms): 1,028 to 1,335 s each on 16 vCPUs (AMD EPYC).", "HSE06 levels in VASP, 4 runs (97 to 103 atoms): 158 to 235 s each on 16 vCPUs (AMD EPYC, Intel Xeon).", "r²SCAN optical spectrum in VASP, 4 runs (97 to 103 atoms): 563 to 695 s each on 16 vCPUs (AMD EPYC).", "r²SCAN+rVV10 force constants in VASP, with no result: 307 s on 16 vCPUs (AMD EPYC)."]}